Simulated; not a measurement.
{"formula": "Ag3In(PO4)2", "space_group": "C2/m", "property": "Seebeck coefficient against doping and temperature", "of": {"carriers": "holes"}, "method": {"name": "Boltzmann equation at a constant relaxation time, on HSE06's bands with spin–orbit coupling, as our own script fitted them to its levels and r²SCAN's", "program": "The DFT code and BoltzTraP2 26.3.1"}, "notes": ["BoltzTraP2 interpolated the bands from 168 k-points that symmetry leaves distinct, and misses further points near the edges by about 1 meV.", "Each mass is that of one parabolic band with as many holes and the same conductivity or Seebeck coefficient.", "The values without an axis are for grains of all orientations side by side. In so low a symmetry the axes are the conductivity's principal ones, which are found anew at each doping and temperature.", "While one sign of carrier conducts, the coefficient depends on how the relaxation time changes with energy, and not on its length. The second set of values has scattering in proportion to the density of states, which in doped crystals missed measurements by more, nearly always falling short, and sometimes had the wrong sign.", "The highest power factor is sought among the dopings of 10¹⁷ to 10²¹ per cm³ that give the coefficient the carriers' own sign, and leave the Fermi level within 0.5 eV of the gap.", "Doping only moves the Fermi level in the static crystal's bands, which is crude at 10²¹ per cm³. Phonon drag and polarons are left out, and whether the crystal can be so doped or so heated isn't calculated.", "The remaining notes are on the crystal's structure and ground state.", "r²SCAN puts Cu's and Ag's filled d levels too high, so such a compound's gap is typically 0.8 to 1.5 eV too narrow, and can close."], "caution": "Some of these results are doubtful; see the notes after them.", "structure": {"cell": {"a": 8.731, "b": 5.52, "c": 7.36, "beta": 94.56}, "sites": [["Ag", "2a", 0, 0, 0], ["Ag", "4i", 0.338, 0, 0.83], ["In", "2c", 0, 0, 0.5], ["P", "4i", 0.3385, 0, 0.2926], ["O", "4i", 0.2383, 0, 0.4528], ["O", "4i", 0.2415, 0, 0.1089], ["O", "8j", 0.0545, 0.274, 0.7032]], "relaxed_in": "r²SCAN", "starting_structure": "a calculated one from the Materials Project"}, "values": {"net_doping_per_cm3": [1e+18, 1e+19, 1e+20, 1e+21], "seebeck_coefficient_microvolt_per_K": {"300 K": [703, 505, 309, 128], "600 K": [767, 569, 371, 173], "900 K": [787, 589, 390, 188]}, "seebeck_coefficient_with_scattering_by_density_of_states_microvolt_per_K": {"300 K": [639, 441, 246, 74], "600 K": [726, 528, 331, 140], "900 K": [764, 566, 368, 170]}, "seebeck_coefficient_by_axis_microvolt_per_K": {"best conducting": {"300 K": [694, 496, 300, 115], "600 K": [752, 554, 356, 156], "900 K": [773, 575, 376, 173]}, "second": {"300 K": [712, 514, 319, 141], "600 K": [780, 582, 383, 186], "900 K": [798, 600, 401, 199]}, "third": {"300 K": [719, 521, 325, 150], "600 K": [790, 592, 394, 197], "900 K": [806, 607, 409, 206]}}, "conductivity_over_relaxation_time_1e18_per_ohm_m_s": {"300 K": [0.008, 0.08, 0.79, 6.6], "600 K": [0.0053, 0.052, 0.52, 4.6], "900 K": [0.0038, 0.038, 0.37, 3.4]}, "conductivity_over_relaxation_time_by_axis_1e18_per_ohm_m_s": {"best conducting": {"300 K": [0.014, 0.14, 1.4, 11], "600 K": [0.0084, 0.084, 0.82, 7.0], "900 K": [0.0056, 0.056, 0.56, 4.9]}, "second": {"300 K": [0.0059, 0.059, 0.58, 5.1], "600 K": [0.0042, 0.042, 0.42, 3.8], "900 K": [0.0032, 0.032, 0.32, 2.9]}, "third": {"300 K": [0.0041, 0.041, 0.4, 3.6], "600 K": [0.0032, 0.032, 0.31, 2.9], "900 K": [0.0025, 0.025, 0.25, 2.3]}}, "fermi_level_below_the_valence_band_top_eV": {"300 K": [-0.15, -0.09, -0.03, 0.05], "600 K": [-0.36, -0.24, -0.12, 0.01], "900 K": [-0.59, -0.41, -0.23, -0.04]}, "conductivity_mass_in_electron_masses": {"300 K": [3.5, 3.5, 3.6, 4.2], "600 K": [5.4, 5.4, 5.4, 6.1], "900 K": [7.4, 7.4, 7.5, 8.3]}, "seebeck_mass_in_electron_masses": {"300 K": [5.1, 5.1, 5.1, 4.9], "600 K": [4.2, 4.2, 4.1, 3.8], "900 K": [3.2, 3.2, 3.2, 2.9]}, "highest_power_factor_over_relaxation_time_1e10_W_per_m_K2_s": {"300 K": 12, "600 K": 14, "900 K": 12}, "doping_at_that_power_factor_per_cm3": {"300 K": 6e+20, "600 K": 8e+20, "900 K": 9e+20}, "seebeck_coefficient_at_that_power_factor_microvolt_per_K": {"300 K": 167, "600 K": 193, "900 K": 199}, "gap_of_these_bands_eV": 2.96}, "ground_state": {"method": "r²SCAN", "program": "dft", "energy_above_hull_meV_per_atom": 5, "magnetic_order": "none"}, "notes_on_the_results": {"notes": ["The bands are r²SCAN's, corrected by a fit to HSE06's own levels at 41 k-points. Near the edges the fit misses a point that is left out of it by about 2 meV, on average.", "The bands have a gap of 2.96 eV, against a gap of 1.76 eV in r²SCAN with spin–orbit coupling.", "Within 0.3 eV of their top, the valence bands have maxima at a point near k = (0, 0.6, 0.5) (2 valleys). Here k is in the reciprocal axes of the conventional cell. Valleys with a barrier of under 15 meV between them count as one."], "on_the_method": {"known_error": "In our only tests with gaps over 1 eV in r²SCAN, on three oxides and TiCoSb, whose gaps reach 2.2 eV, it fell short of all 14 measured coefficients, typically by a third."}}, "run_times": {"this_property": ["r²SCAN+SOC single point with band energies, 5 runs (14 atoms, 48 k-points): from 11 s (bands at 11 k-points) to 29 s (bands at 72 k-points) on 16 vCPUs (AMD EPYC), summing to 91 s.", "Gaussian-process model of a hybrid's correction to the bands, 3 runs: 1 to 2 s each on 4 vCPUs (Intel Xeon), summing to 5 s.", "HSE06+SOC single point with band energies, 2 runs (14 atoms, 24 k-points, light settings): 2.3 min (bands at 12 k-points) and 2.5 min (bands at 18 k-points) on 16 vCPUs (AMD EPYC).", "BoltzTraP2, band interpolation and Boltzmann transport (14 atoms, 8 bands, 168 irreducible k-points): 9 s on 4 vCPUs (Intel Xeon).", "BoltzTraP2, band interpolation and search for valleys (14 atoms, 8 bands, 168 irreducible k-points): 4 s on 4 vCPUs (Intel Xeon).", "Together these used 1.7 vCPU-hours."]}}